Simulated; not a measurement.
{"formula": "C15H10ClFO2S", "space_group": "P-1", "property": "effective masses", "method": {"name": "r²SCAN+rVV10 without spin–orbit coupling or phonons, as the bare bands' conductivity masses, averaged over each edge's carriers at 300 K", "program": "The DFT code and BoltzTraP2 26.3.1"}, "notes": ["A carrier's mass is the harmonic mean over directions.", "The distance to the next band is the least at one k-point, among the states within 0.1 eV of the edge.", "A density-of-states mass gives the effective density of states at 300 K, and can lie under the conductivity mass where a band isn't parabolic.", "Coordinates of k are in the reciprocal axes of the conventional cell.", "The remaining notes are on the crystal's structure and ground state.", "In a crystal of molecules, the gap in r²SCAN+rVV10 was typically 35 to 45% narrower than by G₀W₀ in our tests."], "structure": {"cell": {"a": 7.299, "b": 8.768, "c": 11.58, "alpha": 73.27, "beta": 68.07, "gamma": 67.44}, "sites": [["C", "2i", 0.1052, 0.3129, 0.2036], ["C", "2i", 0.116, 0.2506, 0.326], ["C", "2i", 0.127, 0.6677, 0.3168], ["C", "2i", 0.2007, 0.205, 0.1161], ["C", "2i", 0.2102, 0.0873, 0.5891], ["C", "2i", 0.2297, 0.0842, 0.3604], ["C", "2i", 0.2479, 0.0178, 0.4866], ["C", "2i", 0.2493, 0.9355, 0.8138], ["C", "2i", 0.256, 0.9507, 0.6889], ["C", "2i", 0.3091, 0.0378, 0.1486], ["C", "2i", 0.315, 0.7744, 0.8764], ["C", "2i", 0.3232, 0.8056, 0.637], ["C", "2i", 0.3277, 0.979, 0.2692], ["C", "2i", 0.3826, 0.6302, 0.8246], ["C", "2i", 0.3858, 0.6447, 0.7012], ["H", "2i", 0.0173, 0.442, 0.1783], ["H", "2i", 0.0304, 0.3325, 0.3959], ["H", "2i", 0.1365, 0.7566, 0.2285], ["H", "2i", 0.194, 0.5392, 0.2992], ["H", "2i", 0.2038, 0.6876, 0.3734], ["H", "2i", 0.2006, 0.0425, 0.8591], ["H", "2i", 0.3805, 0.9548, 0.0797], ["H", "2i", 0.424, 0.8522, 0.2925], ["H", "2i", 0.4285, 0.5089, 0.8821], ["H", "2i", 0.4283, 0.5357, 0.6591], ["O", "2i", 0.2429, 0.3185, 0.6793], ["O", "2i", 0.3147, 0.8464, 0.5156], ["S", "2i", 0.1423, 0.3027, 0.5938], ["Cl", "2i", 0.1858, 0.2778, 0.9628], ["F", "2i", 0.3143, 0.7538, 0.9973]], "relaxed_in": "r²SCAN+rVV10", "starting_structure": "a measured one from the Crystallography Open Database"}, "values": {"electron_mass_mₑ": 10, "electron_masses_by_direction_mₑ": {"at 13° from [01−1]": 7.6, "at 9° from the normal to the bc plane": 10, "at 8° from [011]": 16}, "electron_density_of_states_mass_mₑ": 7.6, "effective_density_of_conduction_states_at_300_K_per_cm3": 5.2e+20, "conduction_bottom_at": "zone-boundary point k = (0.5, 0.5, 0)", "distance_to_the_next_conduction_band_eV": 0.04, "hole_mass_mₑ": 3.6, "hole_masses_by_direction_mₑ": {"at 15° from [1−11]": 2.1, "at 30° from the normal to the bc plane": 4.2, "at 13° from [011]": 7.9}, "hole_density_of_states_mass_mₑ": 3.2, "effective_density_of_valence_states_at_300_K_per_cm3": 1.5e+20, "valence_top_at": "zone-boundary point k = (0.5, 0.5, 0)", "distance_to_the_next_valence_band_eV": 0.15}, "ground_state": {"method": "r²SCAN+rVV10", "program": "dft", "energy_above_hull_meV_per_atom": 272, "magnetic_order": "none"}, "notes_on_the_results": {"on_the_method": {"known_error": "We have no test on crystals of molecules or on bands as narrow as its electrons' and holes', whose masses depend strongly on the functional, and whose real carriers often hop as small polarons."}}, "run_times": {"this_property": ["r²SCAN+rVV10 single point with band energies, 5 runs (60 atoms, 18 k-points): from 8 s (bands at 14 k-points) to 67 s (bands at 320 k-points) on 16 vCPUs, summing to 2.6 min.", "BoltzTraP2, band interpolation and Boltzmann transport (60 atoms, 5 bands, 315 irreducible k-points): 4 s on 4 vCPUs (Intel Xeon).", "Together these used 42 vCPU-minutes."]}}